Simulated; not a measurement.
{"formula": "TcCl3", "space_group": "C2/m", "property": "band gap", "method": {"name": "HSE06, without phonons or spin–orbit coupling", "program": "dft", "known_error": "In our one test on a magnet of a 4d or 5d metal HSE06's gap was about 2 eV wider than the measured one, and in 44 magnetic insulators of 3d metals it missed by 0.7 eV on average."}, "notes": ["Whether the gap is direct is judged in the zone of the magnetic cell, which is twice as large as the crystal's primitive cell and folds its bands.", "An atomic sphere holds only a third to three quarters of a 4d or 5d ion's spin.", "The remaining notes are on the crystal's structure and ground state.", "A real form can lie above another if it is made at high pressure or temperature. DFT can also misrank two forms, as r²SCAN puts rutile above anatase, and hcp Co above bcc.", "r²SCAN+rVV10 can choose the wrong magnetic order, or give one to a crystal that really has none."], "caution": "Some of these results are doubtful; see the notes after them.", "structure": {"cell": {"a": 6.027, "b": 9.573, "c": 6.208, "beta": 107.9}, "sites": [["Tc", "4g", 0, 0.1408, 0], ["Cl", "4i", 0.249, 0, 0.2695], ["Cl", "8j", 0.2349, 0.3306, 0.2201]], "relaxed_in": "r²SCAN+rVV10", "starting_structure": "a measured one from the Crystallography Open Database"}, "values": {"band_gap_eV": 1.76, "gap_type": "indirect", "least_direct_gap_eV": 1.82, "sizes_of_the_largest_moments_within_atomic_spheres_μB": {"Tc": 0.84}}, "ground_state": {"method": "r²SCAN+rVV10", "program": "dft", "energy_above_hull_meV_per_atom": 18, "band_gap_eV": 0.27, "magnetic_order": "antiferromagnetic", "kind_of_order_is_decided_in_this_method": false}, "notes_on_the_results": {"notes": ["HSE06's state is the lower of two that were found with the d or f orbitals filled differently, by 25 meV per atom.", "The remaining notes are on the crystal's structure and ground state.", "The crystal lies 18 meV per atom above another structure of this formula, a measured one (COD 4103494) in space group R-3m.", "The magnetic order is undecided, since the lowest states are too close to rank with confidence."]}, "run_times": {"this_property": ["HSE06 single point with band energies (16 atoms, 30 k-points, bands at 6 k-points, spin-polarised): 56 s on 16 vCPUs (AMD EPYC).", "PBEsol+U single point, 2 runs (16 atoms, 9 k-points, spin-polarised): 12 to 13 s each on 4 vCPUs (AMD EPYC).", "PBEsol+U search for the lowest filling of the orbitals (16 atoms, 9 k-points, spin-polarised, light settings): 1.9 min on 4 vCPUs (AMD EPYC).", "HSE06 single point with band energies, 2 runs (16 atoms, 30 k-points, spin-polarised): 7.5 min (bands at 6 k-points) and 9.5 min (bands at 7 k-points) on 16 vCPUs (AMD EPYC).", "Together these used 4.9 vCPU-hours."]}}